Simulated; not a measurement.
{"formula": "Ho2Co3Ge5", "space_group": "C2/c", "property": "orbital make-up of the electronic states", "method": {"name": "r²SCAN, with Löwdin's projections of the states", "program": "our DFT code", "known_error": "In our tests on 61 crystals, our DFT code and VASP agreed within 0.05 eV on a centre and 1 point on a share nine times in ten, but another choice of orbitals often changes a share by 10 to 60% of itself, and typically moves a centre by 0.1 eV, or by 0.3 for an early metal's d and 0.7 for a metal's p."}, "notes": ["Our DFT code projects the states on free atoms' orbitals, made orthogonal by Löwdin's method, and our own script averages over energy, so counts and shares are approximate.", "A shell's centre is the mean energy of the middle 80% of its filled states, over all its element's atoms, and its marks are the means around their 10% and 90% points. Its count includes its share of the bonds, so a formally empty shell has one too.", "Energies are from the Fermi level, and states are counted down to −12 eV, or −17 for Ho 5d, Ge 4s and Ge 4p. A shell may have gaps between its marks, so its centre is a mean and needn't be a level. Weight in a distant band can pull a mark far out, and the centre too.", "Densities of states are of both spins, and are converged to about 5%, except beside narrow peaks and in dips. Those at the Fermi level are averaged over about 0.1 eV, so beside a steep edge they take in its tail.", "The rest of the states lies in shells that aren't named, such as most elements' outer s, or in no orbital, as between the atoms. Most metals' empty p shells aren't projected on, so their neighbours' counts and shares take in part of that weight.", "The d shell of Ho is wide enough to take in part of the neighbours' states, so its weight in the filled states and at the Fermi level can be too high.", "The remaining notes are on the crystal's structure and ground state.", "Ho is calculated as trivalent, with its 4f electrons held in the core, so their moment and levels are left out. Its PAW file is pslibrary's, regenerated with an added f projector that was set by agreement with VASP.", "r²SCAN can give a metal moments that are too large, or that the real one lacks, and can choose the wrong order."], "values": {"filled_shells": {"Ho 5d": {"electrons_per_atom": 2.3, "centre_eV": -3.21, "lower_mark_eV": -9.1, "upper_mark_eV": -0.6}, "Co 3d": {"electrons_per_atom": 8.0, "centre_eV": -1.9, "lower_mark_eV": -3.7, "upper_mark_eV": -0.8}, "Ge 4s": {"electrons_per_atom": 1.4, "centre_eV": -9.2, "lower_mark_eV": -11.9, "upper_mark_eV": -4.5}, "Ge 4p": {"electrons_per_atom": 2.9, "centre_eV": -3.82, "lower_mark_eV": -8.0, "upper_mark_eV": -1.3}}, "states_at_the_fermi_level_per_eV_per_atom": 0.41, "mean_states_per_eV_per_atom_in_ranges_from_the_fermi_level": {"−1.5 to 0 eV": 0.85, "−0.3 to 0 eV": 0.36, "0 to 0.3 eV": 0.4, "0 to 1.5 eV": 0.37}, "shares_at_the_fermi_level_percent": {"Co 3d": 51, "Ge 4p": 23, "Ho 5d": 19, "Ge 4s": 3, "the rest": 4}, "states_at_the_fermi_level_per_eV_per_atom_of_its_element": {"Ho 5d": 0.39, "Co 3d": 0.7, "Ge 4s": 0.022, "Ge 4p": 0.19}}, "structure": {"cell": {"a": 10.938, "b": 11.692, "c": 5.705, "beta": 119.49}, "sites": [["Ho", "8f", 0.2338, 0.1383, 0.2329], ["Co", "4e", 0, 0.5045, 0.25], ["Co", "8f", 0.0989, 0.1399, 0.6205], ["Ge", "4e", 0, 0.0091, 0.25], ["Ge", "4e", 0, 0.2697, 0.25], ["Ge", "4e", 0, 0.7167, 0.25], ["Ge", "8f", 0.168, 0.4068, 0.1727]], "relaxed_in": "r²SCAN", "starting_structure": "a calculated one from the Materials Project"}, "ground_state": {"method": "r²SCAN", "program": "our DFT code", "energy_above_hull_meV_per_atom": 0, "magnetic_order_without_4f_moments": "ferromagnetic"}, "notes_on_the_results": {"notes": ["Within 1.5 eV of the Fermi level the density of states, per eV and atom and averaged over about 0.1 eV, is highest (1.61) at the lower end of that range. Within 1.5 eV of the Fermi level it is lowest (0.31) at +0.60 eV."]}, "run_times": {"this_property": ["Our DFT code, r²SCAN single point with density of states (20 atoms, 175 k-points, 1,053-point k-mesh for the density of states, spin-polarised): 5.4 min on 16 vCPUs (AMD EPYC)."]}}